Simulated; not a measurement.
{"formula": "RaCeCuS3", "space_group": "Cmcm", "property": "refractive index and optical absorption", "method": {"name": "r²SCAN+rVV10 by independent particles, moved to HSE06's gap, without excitons, local fields, phonons or spin–orbit coupling", "program": "dft", "known_error": "We have no test on magnets, and in our tests on 54 other crystals with direct gaps over 1.2 eV, it missed the refractive index measured below the gap by 3% on average."}, "notes": ["Spin–orbit coupling, which is left out, splits a partly filled f shell, and may change the gap and this spectrum markedly.", "The onsets share the error of HSE06's gap. We have no test on such magnets, and in our tests on 44 magnetic insulators of 3d metals HSE06 missed the measured gap by 0.7 eV on average.", "The remaining notes are on the crystal's structure and ground state.", "Nearly all the compounds of Ra from which the hull is built are copies of like elements' compounds, so a missing competing phase is likelier than usual.", "r²SCAN leaves the 4f electron of trivalent Ce at the Fermi level, which can make an insulator a metal. A partly filled 4f shell has several states in r²SCAN, and a calculation can end in one that is up to 0.1 eV per atom above the lowest.", "Beside the open 4f shell of trivalent Ce, Eu or Yb, the gap in r²SCAN+rVV10 usually opens at the 4f levels, and was 4 to 8 times too narrow in our tests on five oxides.", "r²SCAN+rVV10 can choose the wrong magnetic order, or give one to a crystal that really has none."], "caution": "Some of these results are doubtful; see the notes after them.", "structure": {"cell": {"a": 4.143, "b": 13.718, "c": 10.631}, "sites": [["Ra", "4c", 0, 0.2581, 0.25], ["Ce", "4a", 0, 0, 0], ["Cu", "4c", 0, 0.5351, 0.25], ["S", "4c", 0, 0.939, 0.25], ["S", "8f", 0, 0.3671, 0.5702]], "relaxed_in": "r²SCAN+rVV10", "starting_structure": "a guess, made by putting other elements into another crystal's structure, with its cell estimated from like compounds, by learned potentials and a fit to DFT's volumes"}, "values": {"refractive_index_at_long_wavelengths": 2.24, "electronic_permittivity": 5.04, "refractive_index_at_589_nm": 2.32, "refractive_index_at_589_nm_by_polarisation": {"along a": 2.35, "along b": 2.26, "along c": 2.36}, "birefringence_at_long_wavelengths": 0.084, "birefringence_at_589_nm": 0.104, "abbe_number": null, "onset_of_direct_absorption_at_1_per_μm_eV": 3.08, "onset_above_band_gap_eV": 0.76, "onset_of_direct_absorption_at_10_per_μm_eV": 4.7, "direct_absorption_at_589_nm_per_μm": 0, "efficiency_of_an_ideal_solar_cell_0.5_μm_thick_by_direct_absorption_percent": 6.6}, "ground_state": {"method": "r²SCAN+rVV10", "program": "dft", "energy_above_hull_meV_per_atom": 0, "magnetic_order": "antiferromagnetic", "kind_of_order_is_decided_in_this_method": false}, "notes_on_the_results": {"notes": ["Every transition is moved up by 2.09 eV, which makes the least direct gap 2.40 eV, as in HSE06. The band gap in HSE06 is 2.33 eV, and without phonons nothing is absorbed between the two.", "The transition across r²SCAN+rVV10's least direct gap is forbidden or nearly so: its Kane energy 2|p|²/m is under 0.01 eV. The first transition at that point whose mean Kane energy is 1 eV or more lies 2.84 eV higher.", "Direct absorption that is under 1 per μm, but can still matter in a thick piece, begins at the least direct gap of 2.40 eV.", "Some polarisation reaches 1 per μm at 2.43 eV, and at 3.11 eV all of them do, a spread of 0.68 eV. By axis, it is first reached at 3.06 eV along a, 3.10 eV along b and 2.43 eV along c. In between, the strongest absorption falls back to 0.88 per μm, at 3.02 eV.", "Up to 9 eV, the mean ε₂, smoothed by 0.1 eV, has peaks of 0.21 at 3.2 eV, 6.8 at 6.3 eV and 7.0 at 8.3 eV.", "The mean index rises by 0.0620 from 656 to 486 nm, for an Abbe number of 21.4, which doesn't count, since the crystal absorbs at or near those wavelengths.", "Sunlight (AM1.5G) offers 8.5 mA/cm² above the band gap of 2.33 eV, of which a film 500 nm thick on a mirror, with no reflection at its front, absorbs 3.6 by direct transitions. With only the radiative loss of a perfect absorber with that gap, a film's efficiency would be 6.6%. That is as uncertain as the absorption near the edge.", "The shift exceeds the gap that it corrects, so the strength of the absorption near the edge is uncertain. Where that absorption is strong, the index is uncertain too, even at long wavelengths. In a magnet one shift for all transitions is crude, and those within an ion's own shell, which colour many such crystals, are missing. r²SCAN+rVV10 misplaces the f levels of Ce, so the transitions from or to them are unreliable.", "The remaining notes are on the crystal's structure and ground state.", "The magnetic order is undecided, since the lowest states are too close to rank with confidence.", "The gap depends on the order: in r²SCAN+rVV10 and on the same k-points, another state, with a net moment of 1.0 μB per formula unit, has a gap that is 0.08 eV narrower.", "The ground state's band edges weren't searched for again with spin–orbit coupling, so its gap with that may be too wide."]}, "run_times": {"this_property": ["HSE06 single point with band energies, with its SCF unconverged, 2 runs (24 atoms, 6 k-points, bands at 1 k-point, spin-polarised): 75 s to 2.7 min each on 32 vCPUs (Intel Xeon).", "PBEsol+U single point, 2 runs (24 atoms, 4 k-points, spin-polarised): 37 s to 8.9 min each on 4 vCPUs (Intel Xeon).", "PBEsol+U search for the lowest filling of the orbitals (24 atoms, 4 k-points, spin-polarised, light settings): 2.3 min on 4 vCPUs (Intel Xeon).", "HSE06 single point with band energies (24 atoms, 6 k-points, bands at 1 k-point, spin-polarised): 5.8 min on 32 vCPUs (Intel Xeon).", "r²SCAN+rVV10 single point with independent-particle optics, 2 runs (24 atoms, 72 k-points, spin-polarised): 6.2 min (1 k-point for the optics, 99 empty bands) and 92 min (178 empty bands, k·p interpolation between the k-points) on 16 vCPUs (Intel Xeon).", "Together these used 32 vCPU-hours."]}}